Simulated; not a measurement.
{"formula": "Al2O3", "space_group": "R-3c", "property": "relaxed structure and ground state", "method": {"name": "r²SCAN", "program": "ABINIT 10.8.3", "in_general": "The crystal is relaxed with density functional theory in ABINIT, a plane-wave PAW code, using r²SCAN, a meta-GGA functional, with spin. DFT starts from a learned potential's guess (PET-MAD or PET-OMat) where that lies near the starting structure, and from the starting structure too where the guess goes far. A few collinear magnetic orders are tried wherever a moment survives, and the relaxation keeps the starting symmetry unless such an order lowers it. All this is at 0 K, for perfectly ordered crystals, without zero-point energy, spin–orbit coupling, a Hubbard U or long-range dispersion forces. ABINIT's PAW files are the JTH set, which was made with PBE.", "caveats": ["With this program's PAW files, the formation energies of some oxides, nitrides and fluorides lay 0.04 to 0.07 eV per atom from another program's in tests."]}, "values": {"volume_Å3_per_atom": 8.51, "density_g_per_cm3": 3.98, "formation_energy_eV_per_atom": -3.289, "band_gap_eV": 7.09, "least_direct_gap_eV": 7.09, "magnetic_order": "none"}, "structure": {"cell": {"a": 4.762, "c": 13.002}, "sites": [["Al", "12c", 0, 0, 0.148], ["O", "18e", 0.3063, 0, 0.25]], "relaxed_in": "r²SCAN", "starting_structure": "a measured one from the Crystallography Open Database", "before_relaxation": {"space_group": "R-3c", "cell": {"a": 4.758, "c": 12.99}, "sites": [["Al", "12c", 0, 0, 0.1477], ["O", "18e", 0.3062, 0, 0.25]]}}, "measured": ["Measured at 298 K: a = 4.758 Å and c = 12.990 Å (Schreyer et al., Journal of Applied Crystallography, 2014; COD 2300448). The relaxed volume is 0.3% larger. In the measured cell, the relaxed fractional coordinates put every atom within 0.01 Å of its measured place."], "notes_on_the_results": {"notes": ["Relaxed Al₂O₃: space group R-3c, 10 atoms in the primitive cell, 8.51 Å³ per atom, 3.98 g/cm³", "Neighbours: Al has 6 O (3 at 1.86 and 3 at 1.97 Å) [AlO₆ octahedron, angles 80 to 101°]. O has 4 Al (2 at 1.86 and 2 at 1.97 Å). The shortest Al–Al distance is 2.65 Å.", "Formation energy: −3.289 eV per atom, from fcc Al (space group Fm-3m) and O₂ molecules.", "Magnetism: no moments survive from a start with parallel spins.", "Band gap (r²SCAN): 7.09 eV, direct, at Γ."]}, "run_times": {"this_calculation": ["ABINIT, r²SCAN single point, 2 runs (10 atoms): 51 s (4×4×4 k-mesh, spin-polarised, light settings) and 51 s (245 k-points) on 16 vCPUs (AMD EPYC).", "The learned potential PET-OMat, finite-difference Hessian to precondition DFT's relaxation (10 atoms): 11 s on 4 vCPUs (AMD EPYC).", "ABINIT, r²SCAN relaxation (10 atoms, 4×4×4 k-mesh, 2 steps): 46 s on 16 vCPUs (AMD EPYC).", "ABINIT, r²SCAN single point with band energies (10 atoms, 100 k-points, bands at 104 k-points): 67 s on 16 vCPUs (AMD EPYC).", "Together these used 58 vCPU-minutes."]}}